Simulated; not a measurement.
{"material": "amorphous In₃₅Si₃₀Sn₁₈Ga₁₇ oxide", "family": "amorphous oxide semiconductors", "design": {"base": "In", "second": "Si", "second_percent": 30, "third": "Sn", "third_percent": 18, "fourth": "Ga", "fourth_percent": 17}, "nominal_atomic_percent": {"Ga": 6.2, "In": 12.77, "O": 63.5, "Si": 10.95, "Sn": 6.57}, "method": "One cell of this glass, which learned potentials quenched from the melt and DFT then relaxed. One cell's values scatter about the glass's. Springs kept the hot anions from pairing. So fast a quench leaves more disorder than a real glass has, and the composition may really crystallise or unmix. VASP then calculated the cells in r²SCAN+rVV10 at one k-point, without spin. A cell counts as relaxed if no force is over 0.15 eV/Å. A learned potential proposes how the ions follow a strain or a field, and directions in which it slides are pinned. That can leave one cell's modulus a fifth too high. The moduli are Voigt's averages, an upper bound. Neighbours are counted within 1.32 times the cation's usual distance to its three nearest anions, and their means are over the cations. The mean bond length averages each kind of bond's median. The formation energy is from the elements' crystals and molecules, whose runs had their own cutoff and k-meshes, with no correction. The electrons' responses are plain r²SCAN's. The spectrum is of independent electrons on a finer mesh, with the empty bands raised by HSE06's shift. Tauc's line is fitted where α is 30,000 to 200,000 per cm, and no gap is given where it ends well below the cells' lowest transitions. The index is at 633 nm, from ε∞ in a finite field, with that spectrum's dispersion.", "check_against_measurements": {"summary": "Against measurements on dense films and bulk glasses of oxides and oxynitrides, this method's mean error, and its root-mean-square error in a change, were: density 1% low and 5% (45 cases); Young's modulus 18% low and 21% (29 cases); index 1% high and 3% (34 cases); dielectric constant κ 3% low and 37% (76 cases); Tauc gap 13% low and 23% (31 cases, and 1 with no value). Over amorphous materials of all sorts, they were 1% high and 2% for 50 bond lengths, and 1% high and 13% for 53 coordination numbers. No formation energy or thermal conductivity was compared.", "properties": {"density": {"bar": "met", "least_change_taken_as_resolved": "12%"}, "Young's modulus": {"bar": "missed, with an error in a change of 21% (23% among films), against a bar of 11% and 64% for predicting no change", "least_change_taken_as_resolved": "26%"}, "refractive index": {"bar": "missed, with an error in a change of 4.1% among films, against a bar of 3.5% and 19% for predicting no change", "least_change_taken_as_resolved": "7%"}, "dielectric constant κ": {"bar": "missed, with an error in a change of 37% (45% among films), against a bar of 15% and 90% for predicting no change", "least_change_taken_as_resolved": "57%"}, "mean bond length": {"bar": "missed, with an error in a change of 2.7% among films, against a bar of 2% and 22% for predicting no change", "least_change_taken_as_resolved": "4%"}, "mean coordination number": {"bar": "missed, with an error in a change of 13% (15% among films), against a bar of 10% and 69% for predicting no change", "least_change_taken_as_resolved": "17%"}}}, "atoms_in_the_cell": {"Ga": 6, "In": 12, "O": 63, "Si": 11, "Sn": 7}, "density_g_per_cm3": 5.15, "youngs_modulus_gpa": 109.274, "mean_coordination": 5.056, "mean_bond_length_angstrom": 1.982, "formation_energy_ev_per_atom": -2.186, "static_dielectric_constant": 11.016, "refractive_index": 1.857, "bulk_modulus_gpa": 84.254, "shear_modulus_gpa": 42.557, "electronic_dielectric_constant": 3.344, "hse06_gap_between_levels_at_gamma_ev": 3.181, "failures": [], "structure_from_the_learned_potential": {"cubic_cell_side_angstrom": 10.857, "positions_angstrom": {"Ga": [[0.584, 10.14, 0.313], [2.72, 2.095, 5.394], [9.454, 9.465, 5.397], [2.075, 5.828, 8.935], [8.395, 2.435, 3.595], [9.983, 0.383, 8.503]], "In": [[6.867, 8.448, 3.149], [2.032, 6.884, 3.283], [2.997, 1.234, 1.906], [1.014, 5.105, 6.22], [8.139, 5.714, 1.856], [6.07, 2.788, 1.489], [6.626, 10.501, 8.672], [9.125, 6.106, 4.983], [0.905, 8.625, 6.967], [5.578, 0.525, 4.67], [8.586, 1.172, 0.07], [9.098, 8.373, 9.713]], "O": [[6.505, 0.654, 6.769], [0.823, 8.38, 2.755], [5.935, 6.37, 10.03], [1.866, 8.999, 10.671], [5.12, 5.66, 7.695], [1.511, 3.399, 5.074], [5.36, 8.217, 6.603], [9.947, 5.221, 1.098], [4.555, 2.311, 5.221], [0.368, 10.302, 5.525], [0.173, 1.986, 7.914], [9.672, 9.855, 3.424], [3.553, 7.306, 9.18], [9.965, 6.573, 9.516], [2.39, 0.979, 3.982], [1.436, 3.185, 1.925], [2.147, 8.125, 5.301], [4.377, 4.451, 3.824], [7.357, 6.452, 6.416], [9.971, 3.926, 9.634], [6.292, 1.064, 0.147], [9.089, 7.408, 2.971], [0.584, 5.637, 4.148], [8.177, 2.327, 1.712], [9.123, 4.327, 3.625], [6.568, 3.031, 3.655], [6.191, 4.246, 5.871], [10.529, 9.444, 8.472], [7.782, 7.503, 0.438], [7.524, 8.618, 7.961], [10.275, 1.918, 3.68], [3.898, 10.608, 5.993], [4.001, 7.105, 3.835], [1.82, 4.088, 7.887], [7.721, 0.834, 4.523], [9.02, 10.805, 6.712], [4.108, 10.475, 0.761], [8.523, 1.668, 8.792], [10.062, 7.779, 5.84], [5.178, 0.977, 2.546], [3.058, 5.686, 1.722], [1.191, 0.19, 1.836], [5.351, 7.589, 1.475], [9.869, 4.827, 6.55], [3.995, 2.854, 1.099], [8.223, 10.241, 9.889], [5.642, 8.953, 10.102], [5.222, 9.503, 3.967], [10.026, 9.019, 0.891], [6.842, 9.906, 1.723], [1.176, 5.357, 10.466], [2.087, 2.511, 9.954], [3.646, 4.907, 9.719], [1.492, 6.658, 7.47], [10.559, 0.643, 10.341], [2.448, 9.761, 8.032], [8.523, 2.549, 6.168], [6.806, 6.382, 3.462], [7.452, 4.435, 8.197], [4.511, 0.008, 8.705], [7.624, 8.786, 5.233], [2.682, 1.602, 7.34], [6.272, 4.821, 1.355]], "Si": [[1.609, 2.567, 8.432], [5.649, 0.002, 1.25], [6.218, 7.669, 0.107], [10.123, 8.558, 2.447], [6.967, 8.067, 6.568], [3.411, 0.077, 7.493], [10.342, 5.298, 10.39], [5.426, 3.598, 4.645], [7.97, 1.051, 6.16], [6.554, 5.158, 7.123], [4.644, 6.079, 9.176]], "Sn": [[0.523, 0.192, 3.72], [2.558, 4.08, 0.485], [3.605, 9.303, 9.907], [4.014, 8.582, 5.223], [4.96, 5.879, 2.535], [9.159, 3.42, 7.893], [0.269, 3.754, 3.387]]}}, "structure_relaxed_by_dft": {"cubic_cell_side_angstrom": 10.834, "positions_angstrom": {"Ga": [[0.584, 10.097, 0.287], [2.711, 2.081, 5.381], [9.427, 9.454, 5.374], [2.071, 5.821, 8.911], [8.384, 2.428, 3.602], [9.956, 0.372, 8.482]], "In": [[6.862, 8.434, 3.155], [2.028, 6.902, 3.273], [2.985, 1.231, 1.885], [1.035, 5.11, 6.185], [8.12, 5.68, 1.867], [6.057, 2.778, 1.483], [6.619, 10.529, 8.679], [9.104, 6.094, 4.979], [0.897, 8.615, 6.952], [5.564, 0.522, 4.646], [8.593, 1.187, 0.071], [9.062, 8.346, 9.688]], "O": [[6.485, 0.651, 6.749], [0.819, 8.417, 2.786], [5.936, 6.364, 9.998], [1.881, 8.935, 10.677], [5.102, 5.635, 7.669], [1.51, 3.397, 5.045], [5.344, 8.206, 6.627], [9.933, 5.193, 1.109], [4.549, 2.305, 5.229], [0.367, 10.292, 5.511], [0.163, 1.983, 7.874], [9.623, 9.847, 3.406], [3.552, 7.289, 9.158], [9.908, 6.533, 9.491], [2.399, 0.96, 3.96], [1.428, 3.171, 1.908], [2.137, 8.129, 5.289], [4.351, 4.415, 3.795], [7.345, 6.448, 6.42], [9.948, 3.886, 9.623], [6.281, 1.053, 0.133], [9.073, 7.383, 2.972], [0.575, 5.641, 4.116], [8.165, 2.335, 1.705], [9.094, 4.318, 3.618], [6.55, 3.006, 3.642], [6.192, 4.258, 5.829], [10.525, 9.409, 8.478], [7.766, 7.485, 0.461], [7.519, 8.62, 7.968], [10.265, 1.912, 3.666], [3.877, 10.586, 5.981], [3.994, 7.064, 3.868], [1.816, 4.088, 7.864], [7.709, 0.808, 4.504], [9.0, 10.778, 6.708], [4.087, 10.447, 0.75], [8.482, 1.665, 8.761], [10.039, 7.767, 5.824], [5.163, 0.969, 2.533], [3.037, 5.686, 1.716], [1.183, 0.192, 1.81], [5.312, 7.574, 1.469], [9.866, 4.815, 6.531], [3.992, 2.853, 1.088], [8.231, 10.234, 9.877], [5.639, 8.945, 10.084], [5.201, 9.473, 3.955], [10.006, 8.976, 0.876], [6.833, 9.876, 1.714], [1.167, 5.345, 10.443], [2.074, 2.508, 9.936], [3.644, 4.887, 9.704], [1.487, 6.658, 7.445], [10.561, 0.66, 10.311], [2.449, 9.744, 8.039], [8.512, 2.543, 6.128], [6.785, 6.366, 3.467], [7.434, 4.407, 8.179], [4.507, 0.029, 8.697], [7.595, 8.775, 5.232], [2.665, 1.603, 7.331], [6.253, 4.81, 1.352]], "Si": [[1.598, 2.565, 8.411], [5.635, 10.825, 1.237], [6.204, 7.656, 0.115], [10.09, 8.546, 2.442], [6.955, 8.061, 6.581], [3.407, 0.089, 7.488], [10.314, 5.267, 10.37], [5.411, 3.584, 4.63], [7.951, 1.044, 6.141], [6.542, 5.145, 7.103], [4.641, 6.055, 9.154]], "Sn": [[0.53, 0.179, 3.696], [2.554, 4.075, 0.483], [3.602, 9.269, 9.882], [4.011, 8.559, 5.233], [4.94, 5.866, 2.536], [9.15, 3.41, 7.862], [0.266, 3.754, 3.367]]}}, "run_times": ["melt and quench on the learned potential PET-MAD-S 1.6 (with VASP's single points, to correct its pressure), 6 runs (99 to 104 atoms): 3,013 to 6,318 s each on 16 vCPUs (AMD EPYC, Intel Xeon).", "r²SCAN+rVV10 relaxation in VASP, 6 runs (99 to 104 atoms): 968 to 8,436 s each on 16 vCPUs (AMD EPYC, Intel Xeon).", "r²SCAN response to a field in VASP, 4 runs (99 to 104 atoms): 2,046 to 2,713 s each on 16 vCPUs (AMD EPYC).", "r²SCAN+rVV10 force constants in VASP, 4 runs (99 to 104 atoms): 1,353 to 2,428 s each on 16 vCPUs (AMD EPYC, Intel Xeon).", "r²SCAN+rVV10 elastic constants in VASP, 6 runs (99 to 104 atoms): 2,534 to 3,708 s each on 16 vCPUs (AMD EPYC).", "HSE06 levels in VASP, 4 runs (99 to 104 atoms): 257 to 368 s each on 16 vCPUs (AMD EPYC, Intel Xeon).", "r²SCAN optical spectrum in VASP, 4 runs (99 to 104 atoms): 1,806 to 2,515 s each on 16 vCPUs (AMD EPYC, Intel Xeon)."]}